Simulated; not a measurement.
{"formula": "BaTb2PdO5", "space_group": "P4/mbm", "property": "Bader charges", "method": {"name": "r²SCAN, with Bader's analysis of the density", "program": "our DFT code", "known_error": "In our tests on ten compounds of lanthanides with 4f in the core, our DFT code's charge on the lanthanide was 0.03 to 0.08 e higher than VASP's, and no other element's differed by more."}, "notes": ["Sites are numbered by element in the order of the structure's list, and are given only where an element's atoms differ by 0.05 e or more.", "A Bader charge is not an oxidation state: in a salt it's usually smaller, and in an alloy it also counts how the atoms share the space.", "Our own script averages the atoms' charges, and gives any maximum of the density on a bond between two like atoms of a non-metal or metalloid to those atoms.", "The remaining notes are on the crystal's structure and ground state.", "Tb is calculated as trivalent, with its 4f electrons held in the core, so their moment and levels are left out. Its PAW file is pslibrary's, regenerated with an added f projector that was set by agreement with VASP.", "Tb's filled 4f level can really lie above the anions' bands, and narrow the gap greatly.", "The gap in r²SCAN is usually too narrow, unless a real 4f level lies inside it."], "values": {"mean_charges_e": {"Ba": 1.54, "Tb": 2.15, "Pd": 0.74, "O": -1.31}, "charges_of_unlike_sites_e": {"O1": -1.44, "O2": -1.28}, "mean_basin_volumes_Å3": {"Ba": 22.2, "Tb": 13.2, "Pd": 15.9, "O": 12.3}}, "structure": {"cell": {"a": 6.547, "c": 5.864}, "sites": [["Ba", "2a", 0, 0, 0], ["Tb", "4h", 0.1729, 0.6729, 0.5], ["Pd", "2d", 0, 0.5, 0], ["O", "2b", 0, 0, 0.5], ["O", "8k", 0.3592, 0.8592, 0.2577]], "relaxed_in": "r²SCAN", "starting_structure": "a measured one from the Crystallography Open Database"}, "ground_state": {"method": "r²SCAN", "program": "our DFT code", "energy_above_hull_meV_per_atom": 0, "magnetic_order_without_4f_moments": "none"}, "run_times": {"this_property": ["Our DFT code, r²SCAN single point with Bader charges (18 atoms, 144 k-points): 29 s on 4 vCPUs (AMD EPYC)."]}}